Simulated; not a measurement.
{"formula": "Zn2SnO4", "space_group": "P4_122", "property": "a dopant's or impurity's charge states, levels and formation energy", "of": {"defect": "Re on Zn's site", "site": ["Zn", "4a", 0, 0.225, 0]}, "series": ["Guests on Zn's site in Zn2SnO4 (P4_122)", "Re on Zn's site in different crystals"], "results": {"r²SCAN": {"method": {"name": "r²SCAN supercell at one k-point, searched from several starting structures in PBEsol, corrected for its size, and set against HSE06's band edges, with the energies of the states that are stable or nearly so from a larger supercell of 280 atoms", "program": "VASP 6.6.1 for the supercells and the alignment of the band edges, and our DFT code for the host's permittivities, gap in HSE06 and competing phases, with our own scripts for the search, the relaxations and the size correction", "known_error": "As it's run here, against 33 measured levels of 4d and 5d metals on a site (21 in Si or Ge), this method was 0.18 eV off on average, or 14% of the gap (35% at worst), and mostly too high, where guessing mid-gap is 26% off. Any that it didn't find in the gap (5) count as at its edge. That passed our mark. The tests of the method as it's run here weren't blind: the calculation, and our rules for which values count, were refined after results on those cases had been seen, though nothing was fitted to them. Formation energies were checked only for 8 interstitial 3d metals in Si, and were 0.43 eV (16%) from measured ones on average, and mostly too low.", "formation_energies": "They are VASP's, all lowered by 0.31 eV, which is our DFT code's difference from it on single points at a charge of +2, each with its own elements. That is because VASP's PAW files here are lighter. At a charge of +4 the shifted energy still lies about 0.38 eV above our DFT code's. The codes' difference can change with the guest's valence and bonds, so at another charge most of that shift may not apply."}, "values": {"host_band_gap_in_HSE06_eV": 3.27, "stable_charges": [4, 3, 2, 1], "further_charges_may_be_stable": true, "transition_levels": [{"charges": "+4/+3", "above_valence_band_eV": 0.62, "below_conduction_band_eV": 2.65}, {"charges": "+3/+2", "above_valence_band_eV": 1.11, "below_conduction_band_eV": 2.16}, {"charges": "+2/+1", "above_valence_band_eV": null, "below_conduction_band_eV": null}], "formation_energy_with_fermi_level_at_valence_band_top_eV": {"+5": -5.55, "+4": -5.76, "+3": -5.14, "+2": -4.04, "+1": null}, "formation_energy_with_fermi_level_in_mid_gap_eV": -0.76, "growth_for_these_energies": {"favours_the_defect": "most", "chemical_potentials_from_elements_at_0_K_eV": {"Re": 0.0, "Zn": -0.82}, "in_equilibrium_with": ["the phases into which the crystal would decompose, in its place", "elemental Re", "solid ZnO from the Materials Project", "solid ReO₂ from the Materials Project"]}, "unpaired_electrons": {"+4": 1, "+3": 2, "+2": 3}, "capture_of_a_carrier": {"charge_before": 3, "captures": "electron", "zero_phonon_line_eV": 2.16, "relaxation_energy_eV": 0.9, "mean_phonon_energy_meV": 71, "huang_rhys_factor": 12.7, "classical_barrier_to_nonradiative_capture_eV": 0.45, "emission_peak_if_radiative_eV": 1.27, "emission_width_at_300_K_eV": 0.63}}, "bader_charges": {"method": "Bader's partition of r²SCAN's density in our DFT code, on VASP's structures and spins, in units of e. They are usually much smaller than formal charges.", "by_the_cell's_charge": {"+4": {"guest": 2.8, "atom_that_it_replaces": 1.35, "nearest_neighbours": [{"element": "O", "count": 6, "mean_charge": -1.17, "in_the_perfect_crystal": -1.31}]}, "+3": {"guest": 2.54, "atom_that_it_replaces": 1.35, "nearest_neighbours": [{"element": "O", "count": 6, "mean_charge": -1.22, "in_the_perfect_crystal": -1.31}]}, "+2": {"guest": 2.23, "atom_that_it_replaces": 1.35, "nearest_neighbours": [{"element": "O", "count": 6, "mean_charge": -1.26, "in_the_perfect_crystal": -1.31}]}}}, "second_code": {"method": "Our DFT code repeated the stable states in r²SCAN as single points on VASP's structures and spins, with its own PAW files and its own energies of the elements. It then searched each for a lower electronic state, with the spin free and the atoms held. The structures, the band edges, any change in a larger supercell and any hydrogen-like estimate are taken from the first calculation, so those aren't checked.", "levels_above_valence_band": {"(+4/+3)": {"VASP_eV": 0.62, "dft_eV": 0.83, "difference_as_percent_of_the_gap": 6.3}, "(+3/+2)": {"VASP_eV": 1.11, "dft_eV": 1.28, "difference_as_percent_of_the_gap": 5.2}}, "formation_energy_from_the_elements_in_mid_gap": {"dft_eV": 0.05, "difference_as_percent": -85.4}, "search_by_charge": {"+4": "It found no state more than 0.05 eV lower.", "+3": "It found no state more than 0.05 eV lower.", "+2": "It found no state more than 0.05 eV lower."}}}, "HSE06": {"method": {"name": "HSE06 supercell at one k-point, with the atoms relaxed from where r²SCAN left them after a search in PBEsol, and corrected for its size, with r²SCAN's changes of energy in a larger supercell of 280 atoms", "program": "Our DFT code, after the semilocal runs in VASP 6.6.1, with our own scripts for the search, the relaxations and the size correction", "known_error": "As it's run here, against 33 measured levels of 4d and 5d metals on a site (21 in Si or Ge), this method was 0.12 eV off on average, or 10% of the gap (32% at worst), and mostly too high, where guessing mid-gap is 26% off. Any that it didn't find in the gap (6) count as at its edge. That passed our mark. The tests of the method as it's run here weren't blind: the calculation, and our rules for which values count, were refined after results on those cases had been seen, though nothing was fitted to them."}, "values": {"host_band_gap_eV": 3.31, "stable_charges": [4, 3, 2, 0], "further_charges_may_be_stable": true, "transition_levels": [{"charges": "+4/+3", "above_valence_band_eV": 0.62, "below_conduction_band_eV": 2.69}, {"charges": "+3/+2", "above_valence_band_eV": 1.11, "below_conduction_band_eV": 2.2}, {"charges": "+2/0", "above_valence_band_eV": null, "below_conduction_band_eV": null}], "capture_of_a_carrier": {"charge_before": 3, "captures": "electron", "zero_phonon_line_eV": 2.2, "relaxation_energy_eV": 1.09, "mean_phonon_energy_meV": 76, "huang_rhys_factor": 14.4, "classical_barrier_to_nonradiative_capture_eV": 0.29, "emission_peak_if_radiative_eV": 1.12, "emission_width_at_300_K_eV": 0.71}}}, "DD-RSH-CAM": {"method": {"name": "DD-RSH-CAM supercell at one k-point, with the atoms relaxed from where r²SCAN left them after a search in PBEsol, and corrected for its size, with r²SCAN's changes of energy in a larger supercell of 280 atoms", "program": "Our DFT code, after the semilocal runs in VASP 6.6.1, with our own scripts for the search, the relaxations and the size correction", "known_error": "As it's run here, against 31 measured levels of 4d and 5d metals on a site (21 in Si or Ge), this method was 0.17 eV off on average, or 13% of the gap (32% at worst), and mostly too high, where guessing mid-gap is 25% off. Any that it didn't find in the gap (6) count as at its edge. That passed our mark. It gave no value for 2 more. The tests of the method as it's run here weren't blind: the calculation, and our rules for which values count, were refined after results on those cases had been seen, though nothing was fitted to them."}, "values": {"host_band_gap_eV": 4.78, "stable_charges": [5, 4, 3, 2, 1, 0], "further_charges_may_be_stable": true, "transition_levels": [{"charges": "+5/+4", "above_valence_band_eV": 0.4, "below_conduction_band_eV": 4.38}, {"charges": "+4/+3", "above_valence_band_eV": 1.36, "below_conduction_band_eV": 3.42}, {"charges": "+3/+2", "above_valence_band_eV": 1.85, "below_conduction_band_eV": 2.92}, {"charges": "+2/+1", "above_valence_band_eV": 4.4, "below_conduction_band_eV": 0.38}, {"charges": "+1/0", "above_valence_band_eV": null, "below_conduction_band_eV": null}], "capture_of_a_carrier": {"charge_before": 3, "captures": "electron", "zero_phonon_line_eV": 2.92, "relaxation_energy_eV": 1.17, "mean_phonon_energy_meV": 76, "huang_rhys_factor": 15.4, "classical_barrier_to_nonradiative_capture_eV": 0.66, "emission_peak_if_radiative_eV": 1.75, "emission_width_at_300_K_eV": 0.74}}}}, "formation_energy_from_the_elements_in_mid_gap": {"about": "The guest comes from its element at 0 K, and any atom that it replaces returns to its own, so no compound limits their chemical potentials. The Fermi level is in the middle of HSE06's gap, and each method has its own lowest charge there. The elements have r²SCAN's structures and magnetic orders in each method, but for weak moments and moves worth under 0.05 eV, and any change that r²SCAN found in a larger supercell is added in each. Unless it's noted otherwise, the r²SCAN and rev-vdW-DF2 values are VASP's, shifted by our DFT code's difference from it on single points in r²SCAN. The HSE06 value comes from the same code and supercells as its levels, with no dispersion forces. The rev-vdW-DF2 value comes from single points in VASP on r²SCAN's structures and spins, at each charge within 0.5 eV of the lowest in r²SCAN. HSE06's and rev-vdW-DF2's formation energies haven't been checked against measurements. The shift of VASP's values is 0.31 eV downwards.", "r²SCAN": {"program": "VASP, shifted towards our DFT code", "charge": 2, "energy_eV": 0.05}, "HSE06": {"no_value": "It isn't settled in this method."}, "rev-vdW-DF2": {"program": "VASP, shifted towards our DFT code", "charge": 2, "energy_eV": 0.4}, "agreement": {"on_the_sign": "too near zero to tell", "spread_eV": 0.35, "spread_as_percent_of_the_mean_size": 156}}, "explaining_quantities": {"about": "These are for the first supercell, and the charges that came out stable, except those whose energy is only an estimate. Each functional relaxes from the last one's structure, and stops once it's predicted to gain under 8 meV more (16 in r²SCAN, after its first step), so distances may be a few hundredths of an Å off its own minimum, or still the last one's. One k-point can split bonds that should be equal, by as much as 6% for a soft centre in a narrow gap, and so a splitting of that size doesn't show a real distortion. A guest's move off its site may be false too. Orbitals are Kohn–Sham ones at the supercell's one k-point, which misses the band edges, and count from that functional's own valence-band top with no correction for the cell's charge, so they aren't transition levels. The nearest atoms needn't all be bonded.", "host_band_edges_on_r²SCAN's_structure_with_the_mean_potentials_aligned": {"r²SCAN": {"valence_band_top_eV": 0.0, "conduction_band_bottom_eV": 2.01}, "HSE06": {"valence_band_top_eV": -0.96, "conduction_band_bottom_eV": 2.31}}, "host_static_permittivity_in_r²SCAN_principal_values": [10.9, 10.9, 10.9], "r²SCAN": {"moments_and_shares": "within VASP's atomic spheres", "nearest_atoms_of_the_replaced_atom_Å": {"O": [2.05, 2.05, 2.11, 2.11, 2.22, 2.22]}, "by_charge": {"+4": {"nearest_atoms_Å": {"O": [1.88, 1.88, 1.9, 1.9, 2.07, 2.07]}, "guest_off_its_site_Å": 0.0, "largest_move_of_a_host_atom_Å": 0.25, "the_cell's_moment_μB": 1, "moment_on_the_guest_μB": 0.82, "highest_filled_orbital": {"eV": -0.03, "percent_on_the_guest": 0}, "lowest_empty_orbital": {"eV": 0.7, "percent_on_the_guest": 61}}, "+3": {"nearest_atoms_Å": {"O": [1.95, 1.95, 1.96, 1.96, 2.07, 2.07]}, "guest_off_its_site_Å": 0.03, "largest_move_of_a_host_atom_Å": 0.18, "the_cell's_moment_μB": 2, "moment_on_the_guest_μB": 1.64, "highest_filled_orbital": {"eV": 0.41, "percent_on_the_guest": 58}, "lowest_empty_orbital": {"eV": 1.0, "percent_on_the_guest": 66}}, "+2": {"nearest_atoms_Å": {"O": [2.02, 2.02, 2.05, 2.05, 2.08, 2.08]}, "guest_off_its_site_Å": 0.08, "largest_move_of_a_host_atom_Å": 0.09, "the_cell's_moment_μB": 3, "moment_on_the_guest_μB": 2.51, "highest_filled_orbital": {"eV": 0.69, "percent_on_the_guest": 65}, "lowest_empty_orbital": {"eV": 2.55, "percent_on_the_guest": 23}}}}, "HSE06": {"moments_and_shares": "Hirshfeld's and Voronoi's, in our DFT code", "nearest_atoms_of_the_replaced_atom_Å": {"O": [2.05, 2.05, 2.11, 2.11, 2.22, 2.22]}, "by_charge": {"+4": {"nearest_atoms_Å": {"O": [1.84, 1.84, 1.86, 1.86, 2.07, 2.07]}, "guest_off_its_site_Å": 0.02, "largest_move_of_a_host_atom_Å": 0.3, "the_cell's_moment_μB": 1, "moment_on_the_guest_μB": 0.73, "highest_filled_orbital": {"eV": 0.12, "percent_on_the_guest": 41}, "lowest_empty_orbital": {"eV": 2.31, "percent_on_the_guest": 51}}, "+3": {"nearest_atoms_Å": {"O": [1.89, 1.91, 1.94, 1.97, 2.05, 2.06]}, "guest_off_its_site_Å": 0.04, "largest_move_of_a_host_atom_Å": 0.23, "the_cell's_moment_μB": 2, "moment_on_the_guest_μB": 1.49, "highest_filled_orbital": {"eV": 0.73, "percent_on_the_guest": 48}, "lowest_empty_orbital": {"eV": 2.65, "percent_on_the_guest": 56}}, "+2": {"nearest_atoms_Å": {"O": [2.0, 2.01, 2.03, 2.03, 2.06, 2.06]}, "guest_off_its_site_Å": 0.08, "largest_move_of_a_host_atom_Å": 0.1, "the_cell's_moment_μB": 3, "moment_on_the_guest_μB": 2.32, "highest_filled_orbital": {"eV": 1.01, "percent_on_the_guest": 55}, "lowest_empty_orbital": {"eV": 3.89, "percent_on_the_guest": 4}}}}, "DD-RSH-CAM": {"moments_and_shares": "Hirshfeld's and Voronoi's, in our DFT code", "nearest_atoms_of_the_replaced_atom_Å": {"O": [2.05, 2.05, 2.12, 2.12, 2.22, 2.22]}, "by_charge": {"+5": {"nearest_atoms_Å": {"O": [1.75, 1.75, 1.82, 1.82, 2.06, 2.06]}, "guest_off_its_site_Å": 0.11, "largest_move_of_a_host_atom_Å": 0.42, "the_cell's_moment_μB": 0, "highest_filled_orbital": {"eV": -0.01, "percent_on_the_guest": 0}, "lowest_empty_orbital": {"eV": 3.17, "percent_on_the_guest": 49}}, "+4": {"nearest_atoms_Å": {"O": [1.82, 1.82, 1.85, 1.86, 2.07, 2.07]}, "guest_off_its_site_Å": 0.02, "largest_move_of_a_host_atom_Å": 0.32, "the_cell's_moment_μB": 1, "moment_on_the_guest_μB": 0.76, "highest_filled_orbital": {"eV": 0.14, "percent_on_the_guest": 40}, "lowest_empty_orbital": {"eV": 3.77, "percent_on_the_guest": 52}}, "+3": {"nearest_atoms_Å": {"O": [1.88, 1.91, 1.95, 1.97, 2.04, 2.04]}, "guest_off_its_site_Å": 0.05, "largest_move_of_a_host_atom_Å": 0.23, "the_cell's_moment_μB": 2, "moment_on_the_guest_μB": 1.55, "highest_filled_orbital": {"eV": 0.72, "percent_on_the_guest": 46}, "lowest_empty_orbital": {"eV": 4.11, "percent_on_the_guest": 56}}, "+2": {"nearest_atoms_Å": {"O": [2.0, 2.0, 2.02, 2.03, 2.05, 2.05]}, "guest_off_its_site_Å": 0.08, "largest_move_of_a_host_atom_Å": 0.11, "the_cell's_moment_μB": 3, "moment_on_the_guest_μB": 2.38, "highest_filled_orbital": {"eV": 1.03, "percent_on_the_guest": 54}, "lowest_empty_orbital": {"eV": 5.39, "percent_on_the_guest": 2}}, "+1": {"nearest_atoms_Å": {"O": [2.06, 2.06, 2.07, 2.07, 2.12, 2.12]}, "guest_off_its_site_Å": 0.1, "largest_move_of_a_host_atom_Å": 0.06, "the_cell's_moment_μB": 2, "moment_on_the_guest_μB": 1.66, "highest_filled_orbital": {"eV": 3.72, "percent_on_the_guest": 66}, "lowest_empty_orbital": {"eV": 5.47, "percent_on_the_guest": 1}}}}}, "structure": {"host": {"relaxed_in": "r²SCAN", "relaxed_by": "our DFT code", "cell": {"a": 6.133, "c": 8.615}, "sites": [["Zn", "4a", 0, 0.225, 0], ["Zn", "4c", 0.2538, 0.2538, 0.375], ["Sn", "4b", 0.5, 0.2339, 0], ["O", "8d", 0.0103, 0.2554, 0.7561], ["O", "8d", 0.2574, 0.4776, 0.9901]], "starting_structure": "a calculated one from the Alexandria database"}, "defect_in_r²SCAN": {"supercell_vectors_Å": [[6.133, 6.133, -8.615], [6.133, -6.133, -8.615], [-6.133, 6.133, -8.615]], "the_16_nearest_atoms_from_the_guest_by_charge_Å": {"+4": [["O", 0.01, 0.22, 1.86], ["O", -0.01, 0.23, -1.87], ["O", -1.43, -1.24, -0.09], ["O", 1.44, -1.24, 0.09], ["O", -1.48, 1.44, 0.07], ["O", 1.48, 1.44, -0.07], ["Zn", 1.52, -1.41, -2.28], ["Zn", -1.52, -1.41, 2.28], ["Sn", -3.16, 0.08, 0.0], ["Sn", 3.16, 0.08, 0.0], ["Sn", -1.5, 1.75, 2.17], ["Sn", 1.5, 1.76, -2.17], ["O", -2.84, 0.14, 2.04], ["O", 2.84, 0.14, -2.04], ["O", -0.13, -2.86, 2.18], ["O", 0.14, -2.86, -2.18]], "+3": [["O", 1.46, -1.29, 0.02], ["O", -0.01, 0.22, -1.94], ["O", -0.01, 0.22, 1.94], ["O", -1.48, -1.3, -0.01], ["O", -1.49, 1.43, 0.07], ["O", 1.49, 1.44, -0.07], ["Zn", 1.47, -1.43, -2.24], ["Zn", -1.49, -1.43, 2.24], ["Sn", 3.14, 0.03, 0.0], ["Sn", -3.15, 0.02, 0.0], ["Sn", 1.49, 1.71, -2.19], ["Sn", -1.5, 1.71, 2.19], ["O", 2.86, 0.13, -2.05], ["O", -2.88, 0.14, 2.05], ["Zn", -1.55, -3.07, -1.15], ["Zn", 1.54, -3.08, 1.16]], "+2": [["O", 1.51, -1.34, -0.01], ["O", -1.52, -1.33, 0.01], ["O", 0.05, 0.11, -2.05], ["O", -0.06, 0.12, 2.05], ["O", 1.51, 1.42, -0.08], ["O", -1.52, 1.42, 0.08], ["Zn", 1.43, -1.47, -2.21], ["Zn", -1.44, -1.47, 2.22], ["Sn", 1.48, 1.64, -2.21], ["Sn", -1.49, 1.64, 2.21], ["Sn", 3.14, -0.03, -0.01], ["Sn", -3.14, -0.03, 0.01], ["O", 2.91, 0.11, -2.06], ["O", -2.91, 0.11, 2.06], ["Zn", 1.56, -3.07, 1.12], ["Zn", -1.56, -3.06, -1.12]]}}}, "notes": {"on all the methods": ["Charges from +5 to +1 were calculated, in a supercell of 112 atoms whose images lie 12.2 Å apart. There, at one mean-value k-point, away from Γ, VASP relaxed 81 defect structures with PBEsol, and then, with r²SCAN, the best at each charge that the defect held. A relaxation stops, often at its first step in the second functional, once it is predicted to gain under 4 meV more in the first or 8 meV in the second (16 after its first step), and that gain is counted. One that runs out of steps may have up to 50 meV left. The size correction (after Kumagai and Oba) uses a static permittivity of 10.9. Of the structures in PBEsol, 20 began from random distortions on the reported site, at charges of +5, +4, +3, +2 and +1. Where PBEsol left other forms near the best there, the lowest few were relaxed in r²SCAN too. That stage found no clearly lower state that is counted. Each of two sites of Zn had its own search through the charges. The numbers here are for the site Zn1, on which the defect costs least in PBEsol at a charge of +3.", "The levels on the other site are only for information, and are from r²SCAN's energies in the first supercell, counted from HSE06's valence-band top. On Zn2 it costs 1.67 eV more in mid-gap, and has (+5/+4) at 0.56 eV; (+4/+3) at 0.61 eV; (+3/+2) at 2.26 eV; (+2/+1) at 3.21 eV; (+1/0) shallow, about 0.028 eV from the conduction-band bottom by a hydrogen-like model.", "Only the nearest neighbours are listed, so longer bonds may be left out.", "An element's sites are numbered in the order in which the structure lists them.", "Every value leaves out spin–orbit coupling, which in r²SCAN hardly changes the host's gap. It is strong in the 5d shell of Re, so any level or spin that involves that shell is less sure.", "The host was relaxed with its symmetry kept. On a coarser k-mesh that both codes took, VASP's gap with the supercell's PAW files differs from our DFT code's in HSE06 by −0.052 eV (−1.6%), and in DD-RSH-CAM by −0.070 eV (−1.5%). The conduction-band bottom is set by our DFT code's gap, so depths below it from VASP's cells would change by as much against VASP's own.", "DD-RSH-CAM's share of exact exchange comes from the electronic permittivity in r²SCAN, and wasn't made self-consistent. Fitted to the screening in the random-phase approximation on r²SCAN's bands, its inverse range is 1.46 Å⁻¹.", "The search can still miss a lower structure. In 91 settled defects of a random sample, twelve further random starting structures at each charge that they held lowered the least energy at some Fermi level by over 0.1 eV in 11, in r²SCAN's first supercell. The median of those falls was 0.4 eV (17% of the gap), and the largest 1.9 eV. Counting unstable charges too, 27 of 424 states fell by over 0.1 eV. This record's values include no such further random structures.", "To scale any error here, 0.1 eV is 3.1% of this crystal's gap in HSE06. The tests and other runs of ours that the methods' notes cite mostly used earlier builds of the programs."], "on r²SCAN": ["In r²SCAN the two codes differ on the level (+4/+3) by 0.21 eV, or 6% of the gap.", "Aligned by the mean electrostatic potential, HSE06's valence-band top lies 0.96 eV below r²SCAN's, and its conduction-band bottom 0.30 eV above r²SCAN's, whose gap is 2.01 eV with the supercell's settings. Unless it is said below, a deep level stays put while those edges move, so its depth changes by that edge's shift.", "With r²SCAN, VASP also relaxed the states that are stable or nearly so in a larger supercell, of 280 atoms whose images lie 16.2 Å apart, and corrected them likewise. That changed their energies by −0.15 eV at +4, −0.06 eV at +3, −0.01 eV at +2 and −0.13 eV at +1. One more state was run in that cell, but at a charge of +5, not every run there finished and came to rest, so its energy is less sure. The results include those changes, while the structures and the relaxation that follows a capture are the first cell's. Any other charge takes the change of the nearest one that was repeated. Counting from the valence-band top, the first cell alone gave (+4/+3) at 0.53 eV; (+3/+2) at 1.06 eV; (+2/+1) not settled; (+1/0) not settled.", "The level (+2/+1) isn't given: a further electron may well be held like the one before it, but this method can't show how deeply. It isn't known whether the defect can turn negative.", "At a charge of +3, with two unpaired electrons and 84% of the atoms' spin on one Re, it has 6 O at 1.95 to 2.07 Å, where Zn had 6 O at 2.05 to 2.21 Å. At a charge of +2, with three unpaired electrons and 86% of the atoms' spin on one Re, it has 6 O at 2.02 to 2.08 Å, where Zn had 6 O at 2.05 to 2.21 Å. At a charge of +4, with one unpaired electron and 76% of the atoms' spin on one Re, it has 6 O at 1.88 to 2.07 Å, where Zn had 6 O at 2.05 to 2.21 Å.", "These energies put the crystal 7 meV per atom above its competing phases of other formulas, which is within the functional's error, so it is taken as level with them, which narrows the chemical potentials' range or fixes them.", "At a charge of +3 the defect can capture an electron from the conduction-band bottom, which frees 2.16 eV. The atoms then move, by 1.9 amu^½ Å in mass-weighted distance, and give 0.90 eV to phonons, so the emission peaks at 1.27 eV. Of that relaxation, 0.28 eV is the correction for the cell's size, mostly for the ions' polarisation beyond it. The motion and its forces are only those within the cell. By the forces that set off that motion, the phonons' mean energy is 71 meV, and so the Huang–Rhys factor is 13. That makes the band 0.59 eV wide at half its height in the cold, and 0.63 eV at 300 K. The two states' parabolas cross 0.45 eV up, which is the classical barrier to capture without light. Any error in HSE06's gap passes into these energies. Stiff modes rule the phonons' mean energy, so the Huang–Rhys factor is a lower bound. This isn't the light of a transition within Re's own d or f shells, which wasn't calculated. In our tests of an earlier version of this method in GaN, emission peaks were 0.15 to 0.9 eV too low, or 4 to 26% of its gap.", "Where Re has a partly filled d or f shell, its levels are less sure, since r²SCAN misplaces such a shell.", "These further numbers aren't settled. By r²SCAN's own states, at +5, +4, +3, +2 and +1, (+2/+1) lies 0.04 eV inside the conduction band. A carrier in a wide orbital is counted from its band edge there, and moves with it from r²SCAN to HSE06. The energy of so spread an electron depends on the cell. At its one k-point, the perfect crystal's lowest empty level lies 0.71 eV above the conduction-band bottom.", "Whether a charge more negative than +1 is stable isn't known, since that turns on an energy that this method can't give.", "These numbers aren't settled, and are only for information. With the Fermi level at the valence-band top, the formation energy came out at −0.87 eV or less at a charge of +1 and 2.37 eV or less at 0. A bound isn't a run's energy, but that of the next charge with a weakly bound carrier added.", "O₂ is taken as no richer than at 1000 K and 1 bar, and all else is at 0 K. With the Fermi level less than 2.02 eV above the valence-band top its energy is below zero, so it would form until it had pushed the Fermi level back.", "At a charge of +5, where it isn't stable, the last carriers may be the band's own, which only so small a cell holds near the defect. The size correction reaches 4.4 eV in the first supercell, so the energy at a charge of +5, +4 and +3 is less sure. The level (+4/+3) lies inside r²SCAN's own valence band, and would leave the gap if it moved with that edge to HSE06's. HSE06 often makes so wide a gap too narrow, by a few tenths of an eV or, in the widest, by over 2 eV, so levels may lie further from one edge or both than is given, and one just inside the true gap may be missed. The edges' error also passes into the formation energies of charged states, and of those with a shallow or localised carrier.", "The chemical potentials rest on energies at 0 K in r²SCAN, by our DFT code, of the elements, the host and any competing phases, each relaxed within its symmetry and searched for lower magnetic states in small cells. Those phases were picked from lists of known and predicted crystals by earlier calculations and learned potentials' estimates, so one may have been missed. Unmeasured cells that seem to be only the host with a little of the guest weren't counted."], "on HSE06": ["Our DFT code then relaxed the perfect cell and five of the defect's structures in HSE06, on the same lattice. The perfect cell's atoms moved by up to 0.02 Å, which gained 0.13 eV, and the defect's structures were given the same moves beforehand. The valence-band top and the gap of 3.31 eV are HSE06's by our DFT code for the crystal's own cell, whose atoms were relaxed likewise, but on a k-mesh and with its symmetry kept. That widened the gap by 0.04 eV.", "At each structure's end our DFT code searched for a lower electronic state, with the net spin free. The atoms were held in that search, so it can miss a state that is lower only once they have moved. For the states that count it found none more than 0.03 eV lower.", "With r²SCAN, VASP also relaxed the states that are stable or nearly so in a larger supercell, of 280 atoms whose images lie 16.2 Å apart, and corrected them likewise. That changed their energies by −0.15 eV at +4, −0.06 eV at +3, −0.01 eV at +2 and −0.13 eV at +1. One more state was run in that cell, but at a charge of +5, not every run there finished and came to rest, so its energy is less sure. HSE06 wasn't run in that cell, and its energies at those charges are given the same changes. Any other charge takes the change of the nearest one that was repeated.", "As the Fermi level rises through the gap, the defect's charge goes from +4 to +3, then +2, then 0. (+4/+3) lies 0.62 eV above the valence-band top and 2.69 eV below the conduction-band bottom. (+3/+2) lies 1.11 eV above the valence-band top and 2.20 eV below the conduction-band bottom. (+2/0) isn't settled: at a charge of 0, a further electron may well be held like the one before it, but this method can't show by how much. It isn't known whether the defect can turn negative.", "Counting from the valence-band top, the study from r²SCAN's energies, in HSE06's gap of 3.27 eV on r²SCAN's structure, has (+4/+3) at 0.62 eV; (+3/+2) at 1.11 eV; (+2/+1) not settled; (+1/0) not settled. Not all of that study's levels are settled.", "At a charge of +3, with two unpaired electrons and 74% of the atoms' spin on one Re, it has 6 O at 1.89 to 2.06 Å, where Zn had 6 O at 2.05 to 2.21 Å. At a charge of +4, with one unpaired electron and 70% of the atoms' spin on one Re, it has 6 O at 1.84 to 2.07 Å, where Zn had 6 O at 2.05 to 2.21 Å. At a charge of +2, with three unpaired electrons and 77% of the atoms' spin on one Re, it has 6 O at 2.00 to 2.06 Å, where Zn had 6 O at 2.05 to 2.21 Å. At a charge of +1, with two unpaired electrons and 67% of the atoms' spin on one Re, it has 6 O at 2.01 to 2.06 Å, where Zn had 6 O at 2.05 to 2.21 Å.", "The defect's own relaxation in HSE06 gained 0.22 eV at +5, 0.13 eV at +4, 0.09 eV at +3, 0.04 eV at +2 and 0.05 eV at +1.", "At a charge of +3 the defect can capture an electron from the conduction-band bottom, which frees 2.20 eV. The atoms then move, by 2.1 amu^½ Å in mass-weighted distance, and give 1.09 eV to phonons, so the emission peaks at 1.12 eV. Of that relaxation, 0.28 eV is the correction for the cell's size, mostly for the ions' polarisation beyond it. The motion and its forces are only those within the cell. By the forces that set off that motion, the phonons' mean energy is 76 meV, and so the Huang–Rhys factor is 14. That makes the band 0.68 eV wide at half its height in the cold, and 0.71 eV at 300 K. The two states' parabolas cross 0.29 eV up, which is the classical barrier to capture without light. Any error in HSE06's gap passes into these energies. Stiff modes rule the phonons' mean energy, so the Huang–Rhys factor is a lower bound. This isn't the light of a transition within Re's own d or f shells, which wasn't calculated. This hybrid's light, as it's calculated here, wasn't checked against measurement.", "Where Re has a partly filled d or f shell, its levels are less sure, since its starting structures and spins come from semilocal functionals, and a hybrid too can misplace such a shell.", "HSE06 often makes so wide a gap too narrow, by a few tenths of an eV or, in the widest, by over 2 eV, so levels may lie further from one edge or both than is given, and one just inside the true gap may be missed."], "on DD-RSH-CAM": ["Our DFT code then relaxed the perfect cell and five of the defect's structures in DD-RSH-CAM, on the same lattice. The perfect cell's atoms moved by up to 0.04 Å, which gained 0.55 eV, and the defect's structures were given the same moves beforehand. The valence-band top and the gap of 4.78 eV are DD-RSH-CAM's by our DFT code for the crystal's own cell, whose atoms were relaxed likewise, but on a k-mesh and with its symmetry kept. That widened the gap by 0.08 eV. DD-RSH-CAM's share of exact exchange falls from 100% at short range to 24% at long range, which is the inverse of the crystal's electronic permittivity, and is half way between at 0.3 Å.", "At each structure's end our DFT code searched for a lower electronic state, with the net spin free. The atoms were held in that search, so it can miss a state that is lower only once they have moved. For the states that count it found none more than 0.03 eV lower.", "With r²SCAN, VASP also relaxed the states that are stable or nearly so in a larger supercell, of 280 atoms whose images lie 16.2 Å apart, and corrected them likewise. That changed their energies by −0.15 eV at +4, −0.06 eV at +3, −0.01 eV at +2 and −0.13 eV at +1. One more state was run in that cell, but at a charge of +5, not every run there finished and came to rest, so its energy is less sure. DD-RSH-CAM wasn't run in that cell, and its energies at those charges are given the same changes. Any other charge takes the change of the nearest one that was repeated.", "As the Fermi level rises through the gap, the defect's charge goes from +5 to +4, then +3, then +2, then +1, then 0. (+5/+4) lies 0.40 eV above the valence-band top and 4.38 eV below the conduction-band bottom. (+4/+3) lies 1.36 eV above the valence-band top and 3.42 eV below the conduction-band bottom. (+3/+2) lies 1.85 eV above the valence-band top and 2.92 eV below the conduction-band bottom. (+2/+1) lies 4.40 eV above the valence-band top and 0.38 eV below the conduction-band bottom. (+1/0) isn't settled: at a charge of 0, a further electron may well be held like the one before it, but this method can't show by how much. It isn't known whether the defect can turn negative.", "Counting from the valence-band top, the study from r²SCAN's energies, in HSE06's gap of 3.3 eV, has (+4/+3) at 0.62 eV; (+3/+2) at 1.11 eV; (+2/+1) not settled; (+1/0) not settled. That puts (+4/+3) 2.65 eV and (+3/+2) 2.16 eV below HSE06's conduction-band bottom. Not all of that study's levels are settled.", "At a charge of +3, with two unpaired electrons and 77% of the atoms' spin on one Re, it has 6 O at 1.88 to 2.04 Å, where Zn had 6 O at 2.05 to 2.21 Å. At a charge of +4, with one unpaired electron and 71% of the atoms' spin on one Re, it has 6 O at 1.82 to 2.07 Å, where Zn had 6 O at 2.05 to 2.21 Å. At a charge of +2, with three unpaired electrons and 80% of the atoms' spin on one Re, it has 6 O at 2.00 to 2.05 Å, where Zn had 6 O at 2.05 to 2.21 Å. At a charge of +5, it has 6 O at 1.75 to 2.06 Å, where Zn had 6 O at 2.05 to 2.21 Å. At a charge of +1, with two unpaired electrons and 82% of the atoms' spin on one Re, it has 6 O at 2.06 to 2.12 Å, where Zn had 6 O at 2.05 to 2.21 Å.", "The defect's own relaxation in DD-RSH-CAM gained 0.48 eV at +5, 0.27 eV at +4, 0.16 eV at +3, 0.07 eV at +2 and 0.16 eV at +1.", "At a charge of +3 the defect can capture an electron from the conduction-band bottom, which frees 2.92 eV. The atoms then move, by 2.2 amu^½ Å in mass-weighted distance, and give 1.17 eV to phonons, so the emission peaks at 1.75 eV. Of that relaxation, 0.27 eV is the correction for the cell's size, mostly for the ions' polarisation beyond it. The motion and its forces are only those within the cell. By the forces that set off that motion, the phonons' mean energy is 76 meV, and so the Huang–Rhys factor is 15. That makes the band 0.70 eV wide at half its height in the cold, and 0.74 eV at 300 K. The two states' parabolas cross 0.66 eV up, which is the classical barrier to capture without light. Any error in DD-RSH-CAM's gap passes into these energies. Stiff modes rule the phonons' mean energy, so the Huang–Rhys factor is a lower bound. This isn't the light of a transition within Re's own d or f shells, which wasn't calculated. This hybrid's light, as it's calculated here, wasn't checked against measurement.", "Where Re has a partly filled d or f shell, its levels are less sure, since its starting structures and spins come from semilocal functionals, and a hybrid too can misplace such a shell. At a charge of +5 the correction for the cell's size is 4.2 eV. It takes the charge as a point, and hasn't been tested here at so high a charge, so what rests on that state is less sure than usual.", "In the study in r²SCAN, the last hole at a charge of +5 is bound hardly more deeply, if at all, than one that traps itself in the perfect crystal, which gains 0.42 eV with its self-interaction avoided. So it may belong or pass to the host, and that charge may not be stable. In our tests on oxides of Zn, Cd or main-group metals, DD-RSH-CAM's gap was usually wider than the measured one, in nine of them by 0.7 eV on average. So this gap may be too wide, and levels may lie nearer one edge or both than is given."]}, "run_times": ["HSE06 single point, with a search for lower states, in our DFT code (112 atoms): 18 s on one H100.", "HSE06 relaxation, with a search for lower states, in our DFT code (112 atoms): 21 s on one H200.", "HSE06 band edges of the host in our DFT code (28 atoms): 30 s on 16 vCPUs (AMD EPYC).", "HSE06 relaxation of the host's own cell in our DFT code (28 atoms): 87 s on 8 vCPUs (AMD EPYC).", "HSE06 band edges of the host in our DFT code (28 atoms): 61 s on 8 vCPUs (AMD EPYC).", "HSE06 relaxation, with a search for lower states, in our DFT code, 5 runs (112 atoms): 818 to 4,499 s each on 16 vCPUs (AMD EPYC, Intel Xeon).", "DD-RSH-CAM single point, with a search for lower states, in our DFT code, 2 runs (112 atoms): 419 to 540 s each on 16 vCPUs (AMD EPYC).", "DD-RSH-CAM relaxation, with a search for lower states, in our DFT code, 6 runs (112 atoms): 544 to 4,196 s each on 16 vCPUs (AMD EPYC, Intel Xeon).", "DD-RSH-CAM band edges of the host in our DFT code (28 atoms): 41 s on 16 vCPUs (AMD EPYC).", "DD-RSH-CAM relaxation of the host's own cell in our DFT code (28 atoms): 169 s on 8 vCPUs (Intel Xeon).", "DD-RSH-CAM band edges of the host in our DFT code (28 atoms): 123 s on 8 vCPUs (AMD EPYC).", "HSE06 single point, with a search for lower states, in our DFT code (112 atoms): 476 s on 16 vCPUs (AMD EPYC).", "HSE06 single point of a reference in our DFT code, 2 runs (2 atoms): 28 to 48 s each on 8 vCPUs (AMD EPYC).", "r²SCAN single point, with a search for lower states, in our DFT code, 4 runs (112 atoms): 63 to 103 s each on 16 vCPUs (AMD EPYC, Intel Xeon).", "r²SCAN single point of a reference in our DFT code, 2 runs (2 atoms): 6 s each on 8 vCPUs (AMD EPYC)."]}